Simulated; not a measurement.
{"formula": "CsK2NpCl6", "space_group": "P2_1/c", "property": "electric field gradients and quadrupole couplings", "method": {"name": "r²SCAN+U (U = 1 eV on Np)", "program": "dft", "known_error": "In our tests on 74 crystals, none a known magnet or with a U, 83 quadrupole couplings lay typically 10% from the measured ones, but small ones can be far off, and in four salts with nearly degenerate d orbitals Fe's Mössbauer splittings were mostly 1.6 to 3 times too large."}, "notes": ["The gradients are for atoms at rest. Vzz is the tensor's principal value of largest size. A coupling is the size of eQVzz/h, for the isotope's tabulated quadrupole moment Q (Stone, IAEA, INDC(NDS)-0833, 2021). A site's number counts its element's sites in the structure's order.", "Spin–orbit coupling is left out, which can move the gradients at and beside Np. In our tests it moved some heavy elements' by next to nothing, and Bi's in Bi₂Se₃ by over half.", "The gradients are those of the magnetic state, whose order, uneven filling of the orbitals or slight distortion can give a site a gradient or an asymmetry that the structure's symmetry forbids. Where it makes a site's atoms differ, the largest is given. An NQR line leaves out the hyperfine field of that order, which would split it.", "The remaining notes are on the crystal's structure and ground state.", "The ground state's moments on neptunium are the spins alone, without the orbital moments that spin–orbit coupling brings. The real moments on neptunium, and their order, may be quite different, or they may vanish.", "With spin–orbit coupling a gap in r²SCAN+U is usually too narrow, so it needn't be nearer the real one than the gap without.", "r²SCAN+U can choose the wrong magnetic order, or give one to a crystal that really has none."], "caution": "Some of these results are doubtful; see the notes after them.", "values": {"sites": {"Cs": {"Vzz_1e21_V_per_m2": 2.88, "asymmetry": 0.22, "isotope": "133Cs", "quadrupole_coupling_size_MHz": 0.239, "highest_NQR_line_MHz": 0.051}, "K": {"Vzz_1e21_V_per_m2": 1.22, "asymmetry": 0.99, "isotope": "39K", "quadrupole_coupling_size_MHz": 1.78, "highest_NQR_line_MHz": 1.02}, "Np": {"Vzz_1e21_V_per_m2": null}, "Cl1": {"Vzz_1e21_V_per_m2": 3.16, "asymmetry": 0.66, "Vzz_axis": "towards a neighbouring Np", "isotope": "35Cl", "quadrupole_coupling_size_MHz": 6.24, "highest_NQR_line_MHz": 3.34}, "Cl2": {"Vzz_1e21_V_per_m2": 2.24, "asymmetry": 0.54, "Vzz_axis": "towards a neighbouring Np", "isotope": "35Cl", "quadrupole_coupling_size_MHz": 4.42, "highest_NQR_line_MHz": 2.31}, "Cl3": {"Vzz_1e21_V_per_m2": 2.86, "asymmetry": 0.38, "Vzz_axis": "towards a neighbouring Np", "isotope": "35Cl", "quadrupole_coupling_size_MHz": 5.66, "highest_NQR_line_MHz": 2.9}}}, "structure": {"cell": {"a": 7.772, "b": 8.137, "c": 13.471, "beta": 122.86}, "sites": [["Cs", "2a", 0, 0, 0], ["K", "4e", 0.2926, 0.0872, 0.7745], ["Np", "2d", 0.5, 0, 0.5], ["Cl", "4e", 0.1325, 0.055, 0.2868], ["Cl", "4e", 0.3179, 0.6591, 0.1005], ["Cl", "4e", 0.4322, 0.1948, 0.0597]], "relaxed_in": "r²SCAN+U (U = 1 eV on Np)", "starting_structure": "a calculated one from the Alexandria database"}, "ground_state": {"method": "r²SCAN+U", "program": "dft", "energy_above_hull_meV_per_atom": 45, "magnetic_order": "ferromagnetic", "kind_of_order_is_decided_in_this_method": false}, "notes_on_the_results": {"notes": ["In 10²¹ V/m², Vzz comes out as −17.7 (asymmetry 0.46) at Np. That isn't given as a value, since the f shell may be partly filled, and this calculation can't be relied on for which of its orbitals are filled.", "By Löwdin's projections, Cl1's p orbital along the axis of Vzz holds 1.80 electrons, and the two across it 1.89 each on average; Cl2's p orbital along the axis of Vzz holds 1.80 electrons, and the two across it 1.88 each on average; Cl3's p orbital along the axis of Vzz holds 1.79 electrons, and the two across it 1.88 each on average. These counts move charge from anions to cations, so they compare only between sites with like neighbours, and to about 0.03 electron. In our tests an imbalance of under 0.2 electron followed the gradient poorly.", "Where the asymmetry is near 1, Vzz's sign and axis say little.", "The remaining notes are on the crystal's structure and ground state.", "The magnetic order is undecided, since the lowest states are too close to rank with confidence. The spins lie 7.8 Å or more apart and hardly couple, so they would be paramagnetic at all but the lowest temperatures.", "The electrons with a U may settle in several states, and this is the lowest that a search found in this cell."]}, "run_times": {"this_property": ["r²SCAN+U single point with electric field gradients (20 atoms, 64 k-points, spin-polarised): 67 s on 16 vCPUs (Intel Xeon).", "r²SCAN+U single point (20 atoms, 64 k-points, spin-polarised): 1.7 min on 16 vCPUs (Intel Xeon).", "Together these used 45 vCPU-minutes."]}}